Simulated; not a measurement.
{"formula": "BaGaAs", "space_group": "Cm", "property": "spin–orbit splittings at the band edges", "method": {"name": "r²SCAN with spin–orbit coupling", "program": "dft", "known_error": "In our tests on 11 semiconductors with no atom heavier than tellurium, r²SCAN's split-off energies were typically 5% under the measured ones (in Carrier and Wei, arXiv:cond-mat/0403409), while its gaps are usually too narrow, and its spin splittings have had only one test against measurement (Sakano et al., arXiv:1205.3005)."}, "notes": ["The bands, and so the gap, were made self-consistent with spin–orbit coupling, with no atom moved.", "Coordinates of k are in the reciprocal axes of the conventional cell."], "caution": "The crystal's structure or ground state is in some doubt; see the notes after the results.", "values": {"r²SCAN_gap_without_the_coupling_eV": 0.37, "r²SCAN_gap_with_the_coupling_eV": 0.36, "valence_top_at": "near k = (0.96, 0, 0.03)", "conduction_bottom_at": "zone-boundary point k = (0, 0, 0.5)", "valence_spin_splitting_meV": 16, "valence_spin_splitting_coefficient_α_eV_Å": 0.28, "conduction_spin_splitting_meV": 0, "conduction_spin_splitting_coefficient_α_eV_Å": 0.15}, "structure": {"cell": {"a": 11.878, "b": 4.436, "c": 6.83, "beta": 108.18}, "sites": [["Ba", "2a", 0, 0, 0], ["Ba", "2a", 0.3454, 0, 0.4294], ["Ga", "2a", 0.0735, 0, 0.5478], ["Ga", "2a", 0.6482, 0, 0.7836], ["As", "2a", 0.2746, 0, 0.8803], ["As", "2a", 0.6287, 0, 0.3663]], "relaxed_in": "r²SCAN+rVV10", "starting_structure": "a calculated one from the Alexandria database"}, "ground_state": {"method": "r²SCAN+rVV10", "program": "dft", "energy_above_hull_meV_per_atom": 116, "magnetic_order": "none"}, "notes_on_the_results": {"notes": ["Without the coupling, neither edge is a threefold level that lies clear of the other bands, so no split-off energy is given.", "Spins at the valence edge: the band's two branches lie 16 meV apart. The edge lies 0.032 Å⁻¹ from the zone-boundary point k = (1, 0, 0), where time reversal makes them meet, and 3.4 meV higher than the band there. Near that point they part by 2αk, with a linear coefficient α of 0.28 eV Å along [1 0 −1] and next to nothing across it. The spins keep mostly to one axis, along [0 1 0]. Their component along it makes up 100% of their squared length, with each direction of k weighted by its splitting squared. Rashba's pattern makes up 49% of the spins' squared length, with the same weights.", "Spins at the conduction edge: the band's two branches lie within 1 meV of each other. Near the zone-boundary point k = (0, 0, 0.5) they part by 2αk, with a linear coefficient α of 0.15 eV Å along [0 1 0], 0.07 roughly along [2 0 3], and next to nothing at right angles to both. The spins mix Rashba's pattern with Dresselhaus's. Their component along any one axis makes up at most 81% of their squared length, with each direction of k weighted by its splitting squared. Rashba's pattern makes up 65% of the spins' squared length, with the same weights.", "The remaining notes are on the crystal's structure and ground state.", "In r²SCAN+rVV10, a gap as narrow as this crystal's is often half the real one, or less."]}, "run_times": {"this_property": ["r²SCAN single point, 2 runs (6 atoms): 10 s (50 k-points) and 23 s (240 k-points) on 4 vCPUs (Intel Xeon).", "r²SCAN single point with band energies (6 atoms, 135 k-points, bands at 206 k-points): 20 s on 16 vCPUs (Intel Xeon).", "r²SCAN single point with band energies, 2 runs (6 atoms, 135 k-points): 17 s (bands at 22 k-points) and 23 s (bands at 39 k-points) on 4 vCPUs (Intel Xeon).", "r²SCAN+SOC single point with band energies (6 atoms, 100 k-points, with a search for the band edges over many further k-points): 43 s on 16 vCPUs (Intel Xeon).", "Together these used 22 vCPU-minutes."]}}